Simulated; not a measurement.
{"material": "amorphous SiO₂/largely crystalline HfO₂ with an oxide layer of 50% Sn and 50% Te", "family": "dipole layers between amorphous silica and largely crystalline hafnia", "design": {"dopant": "Sn", "codopant": "Te", "share": 50}, "added_cations_1e14_per_cm2": {"Sn": 3.63, "Te": 3.63}, "method": "Learned potentials made this structure. NEP89 quenched the two films, and PET-MAD relaxed them, and then, with every mass set to 25 u, melted the middle of the stack at 5000 K, held it at 3200 K for 4.5 ps, cooled it to 1400 K in 9 ps and then to 100 K, and relaxed it. r²SCAN at 500 eV (PAW, Γ point, dipole correction) then relaxed it for up to 12 steps, towards 0.12 eV/Å. Atoms tagged 0 stayed where the potentials put them, and those tagged 2 moved as one body. The undoped stacks' and crystalline oxides' values were calculated beforehand in the DFT code, with the same PAW files. A threshold shift is the vacuum step of a blank, which is the same stack with a layer of HfO₂, less this stack's.", "check_against_measurements": "This method missed its check: for six elements, differences between mean shifts were 0.32 V off, where 0.25 was allowed and predicting no change gives 0.44. That supports a large change's direction, and not its size. The other quantities are unchecked. No measured shift was compared for Sn. No measured shift was compared for Te.", "limits": "There is no silicon channel, gate metal or fixed charge, and the layer was put at the interface by hand. The potentials have no explicit long-range electrostatics. PET-MAD's energies favour large dipoles more than r²SCAN's do, so it probably exaggerates differences between layers. The slab's free faces can set its gap. The melt's height is fixed by an assumed volume for each oxide, which the added thickness mostly repeats.", "note": "This is one small glass. Its step scatters from glass to glass by 0.6 to 1.2 V, depending on the layer, so only the mean of many is a prediction. A state's shares are as the DFT code divides it among the atoms, and another division would give other shares.", "zero_of_the_shifts": "The blank only adds HfO₂ to HfO₂, which should shift nothing, yet its vacuum step lies 0.26 ± 0.05 V from that of the stack with no layer, for an unknown cause. So the zero of these shifts is unsure by about that much, and those from the blank were mostly more negative than the measured ones.", "threshold_shift_of_all_cells_V": {"mean": -0.39, "standard_error": 0.078, "cells": 126, "mean_from_the_stack_with_no_layer": -0.134}, "r2SCAN": {"vacuum_step_hafnia_less_silica_eV": -1.5, "slab_gap_eV": 3.122, "highest_filled_state_shares": {"O": 0.75, "Si": 0.02, "Hf": 0.03, "Te": 0.2, "Sn": 0.01}, "lowest_empty_state_shares": {"O": 0.55, "Si": 0.01, "Hf": 0.06, "Te": 0.08, "Sn": 0.31}, "threshold_shift_V": -0.092, "largest_force_left_eV_per_angstrom": 0.104, "dopants": {"Sn": {"effective_coordination_number": 4.21, "oxygen_bond_angstrom": 1.975, "share_of_its_oxygens_on_Si": 0.14, "share_of_its_oxygens_on_Hf": 0.57}, "Te": {"effective_coordination_number": 3.49, "oxygen_bond_angstrom": 1.956, "share_of_its_oxygens_on_Si": 0.21, "share_of_its_oxygens_on_Hf": 0.5}}, "Si_O_Si_bridges": 42, "oxygens_on_one_Si": 12, "O_O_bonds": 0}, "structure_from_the_learned_potentials": {"cell_angstrom": [10.5, 10.5, 30.0], "elements": "O O O Si O Si O Si O O O Si Si O Si O Si O O Si O O O Si Si O O O Si Si O Si O Si O Si O Si O Si O O Si O Si O O O O Si O O O O O O O O O O Si O Si O Si O O O O O Si O O O O O Hf O Hf Hf Hf Hf O O O O Hf O O Hf O O Hf O O Hf O O Hf O O O Hf O O O O Hf O Hf Hf O O O Hf O Hf O Hf O Hf O O Hf O O O O O O O O O O Hf Hf O Hf O Hf O O Hf O O Te O Te O O O Sn Te O O Te O O O Sn O Sn O O O Sn O O", "tags": "000101100101110000010110110111000110101010011011010010101100001101010001111121112211212122222212221121112121221222111212111222212112112122122112111111111111111111111111", "positions_angstrom": [[5.747, 2.725, 7.842], [1.735, 3.892, 5.873], [0.318, 4.396, 8.019], [6.364, 2.944, 9.336], [6.294, 5.914, 7.702], [4.811, 4.087, 11.758], [1.499, 3.648, 10.291], [0.259, 4.372, 6.392], [9.318, 0.576, 5.611], [6.008, 5.927, 14.031], [5.131, 6.697, 5.606], [9.689, 8.621, 11.363], [0.667, 4.843, 9.551], [3.184, 8.314, 16.06], [8.843, 1.992, 6.271], [10.344, 5.91, 5.989], [7.461, 5.685, 8.804], [9.013, 8.357, 6.251], [1.593, 8.544, 7.975], [6.827, 8.1, 10.714], [6.5, 4.325, 5.651], [5.689, 8.932, 9.911], [10.108, 9.759, 12.435], [5.953, 2.95, 6.252], [1.609, 7.857, 9.439], [6.263, 7.842, 12.206], [3.918, 0.04, 8.838], [9.884, 5.166, 10.531], [9.414, 5.634, 12.039], [4.26, 8.961, 9.158], [9.634, 3.344, 5.782], [9.035, 6.769, 6.453], [1.346, 0.962, 8.644], [2.014, 2.84, 11.619], [5.877, 3.589, 12.896], [6.416, 5.857, 6.072], [0.379, 8.447, 10.296], [2.049, 9.017, 6.493], [6.936, 1.609, 10.017], [10.226, 0.905, 8.674], [7.16, 6.653, 10.066], [4.352, 7.884, 7.944], [3.193, 3.701, 6.601], [1.53, 6.24, 9.438], [5.189, 6.81, 12.9], [0.735, 9.336, 5.635], [3.03, 8.382, 10.091], [4.769, 5.712, 11.76], [9.304, 1.963, 7.84], [6.919, 4.625, 13.618], [8.743, 6.346, 8.026], [9.842, 10.011, 7.948], [0.951, 2.713, 12.786], [4.4, 3.028, 5.688], [8.221, 9.025, 10.673], [3.531, 5.275, 7.082], [5.194, 3.565, 10.279], [3.348, 3.564, 12.161], [7.236, 1.981, 5.936], [2.794, 10.474, 6.6], [9.833, 9.723, 6.348], [7.792, 6.409, 5.498], [8.301, 9.068, 17.036], [10.353, 5.112, 13.222], [3.943, 6.858, 6.708], [9.783, 0.916, 10.227], [7.516, 4.09, 9.121], [9.378, 7.241, 12.103], [2.828, 7.73, 5.895], [3.059, 2.506, 7.723], [2.815, 0.906, 7.953], [8.659, 2.297, 12.69], [2.327, 8.005, 20.84], [5.895, 8.517, 15.228], [4.306, 0.285, 13.126], [1.206, 10.147, 19.593], [0.515, 5.683, 24.072], [9.108, 8.393, 20.921], [9.881, 3.26, 13.806], [0.27, 1.397, 20.344], [2.266, 8.347, 22.967], [7.513, 5.683, 24.072], [2.206, 2.538, 20.891], [9.366, 2.941, 20.861], [7.515, 6.936, 22.488], [6.47, 0.685, 19.192], [9.264, 8.346, 22.97], [4.564, 5.705, 19.658], [7.512, 4.212, 22.684], [5.761, 3.096, 22.974], [0.513, 9.462, 22.684], [9.262, 4.535, 24.499], [7.515, 0.431, 24.078], [7.512, 1.685, 22.496], [6.03, 1.024, 15.476], [0.514, 0.43, 24.078], [5.768, 9.784, 24.5], [2.264, 4.533, 24.502], [10.129, 6.784, 17.399], [1.016, 6.38, 16.09], [7.516, 9.464, 22.681], [5.762, 8.638, 20.856], [2.397, 9.498, 17.665], [3.953, 7.648, 13.46], [5.759, 1.728, 24.45], [8.279, 2.348, 17.885], [2.262, 6.976, 24.44], [0.484, 8.269, 20.064], [5.764, 6.978, 24.442], [4.012, 5.683, 24.07], [7.665, 4.19, 17.053], [4.01, 4.21, 22.682], [9.262, 9.782, 24.502], [9.265, 1.726, 24.45], [9.937, 1.344, 17.064], [0.907, 10.232, 16.475], [7.666, 2.343, 19.93], [2.261, 1.723, 24.453], [5.249, 7.581, 16.84], [5.761, 4.538, 24.496], [7.531, 9.299, 19.817], [0.503, 2.032, 18.546], [7.59, 4.402, 19.386], [2.262, 3.093, 22.977], [0.513, 6.935, 22.487], [4.014, 6.936, 22.487], [2.266, 9.781, 24.497], [9.378, 5.02, 17.166], [9.266, 6.976, 24.444], [1.239, 7.878, 18.252], [7.258, 7.248, 19.408], [0.514, 1.683, 22.495], [8.835, 7.798, 16.199], [8.864, 0.548, 20.12], [9.262, 3.095, 22.976], [4.209, 7.481, 20.282], [4.011, 1.684, 22.495], [5.766, 8.347, 22.968], [3.818, 0.386, 17.591], [4.016, 0.43, 24.078], [4.018, 9.463, 22.684], [10.003, 6.412, 19.504], [8.243, 6.022, 20.376], [0.514, 4.21, 22.685], [5.648, 2.831, 20.776], [2.703, 10.222, 12.372], [7.933, 5.068, 12.406], [2.529, 6.789, 15.03], [5.81, 3.087, 17.368], [7.763, 4.066, 14.896], [2.471, 1.271, 11.279], [5.921, 10.125, 14.122], [3.928, 1.945, 20.242], [6.302, 5.765, 17.208], [9.163, 8.93, 18.439], [0.219, 9.626, 14.465], [6.752, 9.069, 17.646], [1.286, 8.125, 14.037], [8.587, 10.476, 16.34], [8.182, 0.942, 11.393], [10.237, 2.454, 15.556], [5.674, 1.019, 17.375], [3.861, 5.937, 16.641], [4.137, 8.292, 18.442], [3.589, 3.151, 18.799], [4.648, 4.645, 17.999], [1.675, 0.287, 13.926], [7.213, 10.348, 12.714]]}, "structure_after_r2SCAN": {"cell_angstrom": [10.5, 10.5, 30.0], "elements": "O O O Si O Si O Si O O O Si Si O Si O Si O O Si O O O Si Si O O O Si Si O Si O Si O Si O Si O Si O O Si O Si O O O O Si O O O O O O O O O O Si O Si O Si O O O O O Si O O O O O Hf O Hf Hf Hf Hf O O O O Hf O O Hf O O Hf O O Hf O O Hf O O O Hf O O O O Hf O Hf Hf O O O Hf O Hf O Hf O Hf O O Hf O O O O O O O O O O Hf Hf O Hf O Hf O O Hf O O Te O Te O O O Sn Te O O Te O O O Sn O Sn O O O Sn O O", "tags": "000101100101110000010110110111000110101010011011010010101100001101010001111121112211212122222212221121112121221222111212111222212112112122122112111111111111111111111111", "positions_angstrom": [[5.747, 2.725, 7.842], [1.735, 3.892, 5.873], [0.318, 4.396, 8.019], [6.338, 2.972, 9.335], [6.294, 5.914, 7.702], [4.776, 4.2, 11.691], [1.467, 3.708, 10.273], [0.259, 4.372, 6.392], [9.318, 0.576, 5.611], [5.98, 6.056, 13.928], [5.131, 6.697, 5.606], [9.709, 8.717, 11.307], [0.656, 4.9, 9.53], [3.145, 8.426, 15.892], [8.843, 1.992, 6.271], [10.344, 5.91, 5.989], [7.461, 5.685, 8.804], [9.013, 8.357, 6.251], [1.593, 8.544, 7.975], [6.871, 8.156, 10.637], [6.5, 4.325, 5.651], [5.738, 8.979, 9.825], [10.132, 9.896, 12.327], [5.953, 2.95, 6.252], [1.642, 7.874, 9.438], [6.284, 7.957, 12.129], [3.918, 0.04, 8.838], [9.874, 5.276, 10.483], [9.424, 5.76, 11.99], [4.284, 8.969, 9.138], [9.634, 3.344, 5.782], [9.035, 6.769, 6.453], [1.346, 0.962, 8.644], [1.998, 2.93, 11.6], [5.859, 3.716, 12.815], [6.416, 5.857, 6.072], [0.423, 8.489, 10.281], [2.049, 9.017, 6.493], [6.881, 1.635, 10.026], [10.226, 0.905, 8.674], [7.175, 6.683, 10.043], [4.352, 7.884, 7.944], [3.193, 3.701, 6.601], [1.558, 6.264, 9.411], [5.175, 6.938, 12.785], [0.735, 9.336, 5.635], [3.07, 8.382, 10.086], [4.761, 5.827, 11.652], [9.304, 1.963, 7.84], [6.898, 4.762, 13.514], [8.743, 6.346, 8.026], [9.842, 10.011, 7.948], [0.93, 2.782, 12.758], [4.4, 3.028, 5.688], [8.251, 9.086, 10.585], [3.531, 5.275, 7.082], [5.152, 3.63, 10.228], [3.317, 3.692, 12.129], [7.236, 1.981, 5.936], [2.794, 10.474, 6.6], [9.833, 9.723, 6.348], [7.792, 6.409, 5.498], [8.295, 9.119, 16.814], [10.374, 5.228, 13.159], [3.943, 6.858, 6.708], [9.794, 0.969, 10.213], [7.516, 4.09, 9.121], [9.378, 7.36, 12.078], [2.828, 7.73, 5.895], [3.059, 2.506, 7.723], [2.815, 0.906, 7.953], [8.632, 2.464, 12.561], [2.37, 8.208, 20.611], [5.882, 8.627, 15.068], [4.36, 0.341, 12.84], [1.193, 10.272, 19.35], [0.549, 5.874, 23.824], [9.138, 8.59, 20.689], [9.838, 3.386, 13.719], [0.29, 1.548, 20.111], [2.3, 8.538, 22.719], [7.548, 5.875, 23.824], [2.239, 2.685, 20.651], [9.377, 3.087, 20.622], [7.549, 7.127, 22.24], [6.467, 0.797, 18.94], [9.298, 8.538, 22.722], [4.486, 5.848, 19.414], [7.546, 4.403, 22.436], [5.795, 3.287, 22.726], [0.547, 9.653, 22.436], [9.296, 4.727, 24.251], [7.549, 0.622, 23.83], [7.546, 1.876, 22.248], [5.951, 1.138, 15.258], [0.548, 0.621, 23.83], [5.803, 9.975, 24.251], [2.298, 4.724, 24.254], [10.139, 6.899, 17.212], [1.04, 6.374, 15.964], [7.551, 9.656, 22.433], [5.786, 8.803, 20.617], [2.382, 9.636, 17.513], [3.941, 7.802, 13.303], [5.793, 1.919, 24.202], [8.237, 2.503, 17.686], [2.296, 7.167, 24.192], [0.498, 8.357, 19.857], [5.798, 7.17, 24.194], [4.047, 5.874, 23.822], [7.634, 4.356, 16.911], [4.044, 4.401, 22.434], [9.296, 9.973, 24.254], [9.3, 1.917, 24.202], [9.868, 1.444, 16.948], [0.86, 10.34, 16.333], [7.663, 2.461, 19.719], [2.295, 1.914, 24.205], [5.205, 7.708, 16.655], [5.795, 4.729, 24.248], [7.537, 9.396, 19.571], [0.516, 2.205, 18.336], [7.57, 4.519, 19.194], [2.296, 3.284, 22.729], [0.548, 7.126, 22.239], [4.048, 7.127, 22.239], [2.3, 9.972, 24.249], [9.356, 5.149, 17.004], [9.3, 7.168, 24.196], [1.263, 7.971, 18.059], [7.257, 7.32, 19.281], [0.548, 1.874, 22.247], [8.905, 7.92, 15.922], [8.901, 0.694, 19.787], [9.296, 3.286, 22.728], [4.223, 7.625, 20.067], [4.045, 1.875, 22.247], [5.801, 8.538, 22.72], [3.797, 0.53, 17.38], [4.05, 0.622, 23.829], [4.052, 9.654, 22.436], [10.003, 6.522, 19.328], [8.258, 6.098, 20.215], [0.548, 4.401, 22.437], [5.649, 2.976, 20.527], [2.684, 10.31, 12.241], [7.939, 5.194, 12.334], [2.47, 6.91, 14.872], [5.771, 3.236, 17.128], [7.752, 4.199, 14.782], [2.47, 1.384, 11.211], [5.892, 10.202, 13.943], [3.941, 2.082, 20.005], [6.259, 5.91, 17.049], [9.178, 8.937, 18.202], [0.216, 9.836, 14.374], [6.771, 9.064, 17.472], [1.166, 8.254, 14.016], [8.516, 10.582, 16.213], [8.199, 1.025, 11.352], [10.205, 2.465, 15.4], [5.633, 1.197, 17.152], [3.834, 6.053, 16.399], [4.126, 8.459, 18.251], [3.582, 3.271, 18.568], [4.599, 4.778, 17.769], [1.771, 0.372, 13.841], [7.345, 10.422, 12.716]]}, "run_times": ["melt and quench of 2 cells with the learned potential PET-MAD, 64 runs (168 atoms): 2,907 to 5,144 s each on 4 vCPUs (AMD EPYC).", "r²SCAN relaxation, 128 runs (168 atoms): 144 to 926 s each on 16 vCPUs (AMD EPYC, Intel Xeon).", "HSE06 single point, 4 runs (168 atoms): 432 to 620 s each on 16 vCPUs (AMD EPYC)."]}